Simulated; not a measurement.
{"formula": "Na3Li4Sn2", "space_group": "P-3m1", "property": "relaxed structure and formation energy", "method": {"name": "r²SCAN", "program": "dft", "known_error": "On alloys and other crystals with few anions or none in our tests, it missed measured formation enthalpies by 0.05 eV per atom and volumes by 1.5% on average. Its competing phases and elements may have used any of our builds. Put on one zero, their energies agreed within 0.13 meV per atom in nine of ten, but about one magnetic run in fifty ended in another state."}, "notes": ["A learned potential took the relaxation's first steps, and DFT finished it. No distortion of lower symmetry was looked for, except any that an order of spins or orbitals brings, so the crystal may be unstable against one.", "The values with spin–orbit coupling rest on a further run, with no atom moved. All the others leave it out.", "The hull is built from a list of measured and predicted phases of these elements, in the same method. Most of those were relaxed by a learned potential and then loosely by DFT, which in a few left the potential's cell as it was.", "The states at the Fermi level are averaged over about 0.1 eV.", "A label such as Na1 counts that element's sites, in the structure's order.", "The formation energy is relative to bcc Na, bcc Li and grey Sn.", "Our list of phases has no other structure of this formula, so none was compared.", "r²SCAN puts grey tin, the reference for Sn, about 0.1 eV per atom too far below white tin, the metal (against the real difference in Mehl et al., arXiv:2010.07168). So a metal's formation energy can be about 0.1 eV too high for each Sn atom, as our fit to measured intermetallics also finds, with a wide scatter. That changes its energy above the hull only where elemental Sn is a competing phase."], "values": {"formation_energy_eV_per_atom": -0.313, "energy_above_hull_meV_per_atom": 18, "cohesive_energy_eV_per_atom": 2.1, "band_gap_eV": 0.0, "states_at_fermi_level_per_eV_per_atom": 0.27, "unenhanced_sommerfeld_coefficient_mJ_per_K2_per_mol_of_atoms": 0.64, "density_g_per_cm3": 2.81, "volume_Å3_per_atom": 21.91, "magnetic_order": "none", "formation_energy_with_spin_orbit_eV_per_atom": -0.315, "band_gap_with_spin_orbit_eV": 0.0, "states_at_fermi_level_with_spin_orbit_per_eV_per_atom": 0.27, "dimensions_of_bonding": 3, "is_polar": false, "nearest_neighbours_Å": {"Na–Li": 2.76, "Li–Sn": 2.9}, "neighbours": {"Na1": "8 Li (2 at 2.76 and 6 at 3.00 Å) [cube]", "Na2": "4 Li (1 at 2.98 and 3 at 3.08 Å), 3 Na at 3.22 Å and 4 Sn (3 at 3.38 and 1 at 3.40 Å)", "Li1": "4 Na (1 at 2.76 and 3 at 3.08 Å), 3 Sn at 2.90 Å and 3 Li at 3.34 Å", "Li2": "4 Na (1 at 2.98 and 3 at 3.00 Å), 4 Sn (3 at 3.04 and 1 at 3.10 Å) and 6 Li (3 at 3.34 and 3 at 3.45 Å)", "Sn": "7 Li (3 at 2.90, 3 at 3.04 and 1 at 3.10 Å) and 4 Na (3 at 3.38 and 1 at 3.40 Å) [3 more Na at 3.53 Å]"}, "lowest_mixture_of_other_formulas": [{"formula": "Na15Sn4", "space_group": "I-43d", "share_of_atoms": 0.422, "formation_energy_eV_per_atom": -0.212, "structure_is_from": "the Materials Project"}, {"formula": "Li3Sn", "space_group": "R-3m", "share_of_atoms": 0.391, "formation_energy_eV_per_atom": -0.432, "structure_is_from": "our own calculations"}, {"formula": "Li17Sn4", "space_group": "F-43m", "share_of_atoms": 0.187, "formation_energy_eV_per_atom": -0.391, "structure_is_from": "the Materials Project"}], "energy_above_that_mixture_meV_per_atom": 18}, "structure": {"cell": {"a": 4.901, "c": 9.482}, "sites": [["Na", "1a", 0, 0, 0], ["Na", "2d", "1/3", "2/3", 0.4187], ["Li", "2c", 0, 0, 0.2914], ["Li", "2d", "1/3", "2/3", 0.1044], ["Sn", "2d", "1/3", "2/3", 0.7769]], "relaxed_in": "r²SCAN", "before_relaxation": {"source": "a calculated one from the Alexandria database", "space_group": "P-3m1", "cell": {"a": 4.931, "c": 9.455}, "sites": [["Na", "1a", 0, 0, 0], ["Na", "2d", "1/3", "2/3", 0.4201], ["Li", "2c", 0, 0, 0.295], ["Li", "2d", "1/3", "2/3", 0.1062], ["Sn", "2d", "1/3", "2/3", 0.7781]]}}, "notes_on_the_results": {"notes": ["The relaxed crystal is itself among the listed phases, one from Alexandria.", "No lower state came from starting with parallel or opposed spins."]}, "run_times": {"relaxation_and_ground_state": ["The learned potential PET-MAD, first guess at the structure, which DFT may not use (9 atoms): 9 s on 4 vCPUs (AMD EPYC).", "r²SCAN single point, 7 runs (9 atoms): from 4 s (196 k-points, light settings) to 9 s (196 k-points, spin-polarised, light settings) on 4 vCPUs (AMD EPYC), summing to 43 s.", "r²SCAN single point, 4 runs (18 atoms, spin-polarised, light settings): from 4 s (98 k-points) to 8 s (128 k-points) on 16 vCPUs (AMD EPYC), summing to 24 s.", "r²SCAN relaxation (9 atoms, 243 k-points, 5 steps): 5 s on 16 vCPUs (AMD EPYC).", "r²SCAN single point with band energies (9 atoms, 243 k-points, bands at 153 k-points): 6 s on 16 vCPUs (Intel Xeon).", "r²SCAN single point with density of states (9 atoms, 108 k-points, 864-point k-mesh for the density of states): 6 s on 4 vCPUs (AMD EPYC).", "r²SCAN+SOC single point with density of states (9 atoms, 108 k-points, 864-point k-mesh for the density of states): 7 s on 16 vCPUs (AMD EPYC).", "Together these used 15 vCPU-minutes."]}}